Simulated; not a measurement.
{"formula": "FeCoP6", "space_group": "C2/m", "property": "relaxed structure and formation energy", "method": {"name": "r²SCAN", "program": "dft", "known_error": "On magnetic metals in our tests, it missed measured formation enthalpies by 0.08 eV per atom and volumes by 2% on average. Its competing phases and elements may have used any of our builds. Put on one zero, their energies agreed within 0.13 meV per atom in nine of ten, but about one magnetic run in fifty ended in another state."}, "notes": ["A learned potential took the relaxation's first steps, and DFT finished it. No distortion of lower symmetry was looked for, except any that an order of spins or orbitals brings, so the crystal may be unstable against one.", "The hull is built from a list of measured and predicted phases of these elements, in the same method. Most of those were relaxed by a learned potential and then loosely by DFT, which in a few left the potential's cell as it was.", "In our tests the cohesive energies of 22 transition metals missed by 0.4 eV per atom on average, and a compound carries its elements' errors in proportion.", "A label such as P1 counts that element's sites, in the structure's order.", "Our list of phases has no other structure of this formula, so none was compared.", "r²SCAN puts the magnetic metals Cr, Fe and Co too low in energy beside many of their compounds, so one that has been made can seem unstable, most of all where that element is among its competing phases. In our tests, the formation energies of CoSb, Co₂P, Zr₂Co, HfCo₂, FeGe, FeSi and Cr₃Si lay about 0.1 to 0.2 eV per atom above measured ones, but those of Pt's alloys with Cr or Fe (CrPt₃, FePt, FePt₃ and Fe₃Pt) lay about as far below.", "r²SCAN can give a metal moments that are too large, or that the real one lacks, and can choose the wrong order."], "caution": "Some of these results are doubtful; see the notes after them.", "structure": {"cell": {"a": 10.89, "b": 7.73, "c": 7.731, "beta": 134.72}, "sites": [["Fe", "4e", 0.25, 0.25, 0], ["Co", "4f", 0.25, 0.25, 0.5], ["P", "4i", 0.1465, 0, 0.7924], ["P", "4i", 0.1526, 0, 0.5079], ["P", "8j", -0.0009, 0.3547, 0.649], ["P", "8j", 0.1451, 0.1497, 0.1462]], "relaxed_in": "r²SCAN", "before_relaxation": {"source": "a calculated one from the Alexandria database", "space_group": "C2/m", "cell": {"a": 10.92, "b": 7.735, "c": 7.736, "beta": 134.87}, "sites": [["Fe", "4e", 0.25, 0.25, 0], ["Co", "4f", 0.25, 0.25, 0.5], ["P", "4i", 0.1484, 0, 0.7952], ["P", "4i", 0.149, 0, 0.5025], ["P", "8j", 0.0013, 0.3534, 0.65], ["P", "8j", 0.1464, 0.149, 0.1452]]}}, "values": {"formation_energy_eV_per_atom": -0.4, "energy_above_hull_meV_per_atom": 47, "cohesive_energy_eV_per_atom": 4.11, "band_gap_eV": 0.0, "states_at_fermi_level_per_eV_per_atom": 0.05, "unenhanced_sommerfeld_coefficient_mJ_per_K2_per_mol_of_atoms": 0.12, "density_g_per_cm3": 4.32, "volume_Å3_per_atom": 14.45, "magnetic_order": "antiferromagnetic", "kind_of_order_is_decided_in_this_method": false, "net_moment_μB_per_formula_unit": 0.0, "dimensions_of_bonding": 3, "is_polar": false, "nearest_neighbours_Å": {"Co–P": 2.22, "Fe–P": 2.24}, "neighbours": {"Fe": "6 P (4 at 2.24 and 2 at 2.25 Å) [FeP₆ octahedron, angles 83 to 97°]", "Co": "6 P (2 at 2.22 and 4 at 2.23 Å) [CoP₆ octahedron, angles 84 to 96°]", "P1": "2 Fe at 2.24 Å and 2 P at 2.25 and 2.31 Å", "P2": "2 Co at 2.23 Å and 2 P at 2.25 and 2.31 Å", "P3": "1 Co at 2.22 Å, 2 P at 2.25 and 2.32 Å and 1 Fe at 2.25 Å", "P4": "1 Co at 2.23 Å, 1 Fe at 2.24 Å and 2 P at 2.25 and 2.31 Å"}, "shortest_distances_of_other_pairs_Å": {"Fe–Fe": 3.87, "Co–Co": 3.87, "Fe–Co": 3.87}, "lowest_mixture_of_other_formulas": [{"formula": "CoP3", "space_group": "Im-3", "share_of_atoms": 0.5, "formation_energy_eV_per_atom": -0.511, "structure_is_from": "the Materials Project"}, {"formula": "FeP4", "space_group": "C2/c", "share_of_atoms": 0.312, "formation_energy_eV_per_atom": -0.353, "structure_is_from": "the Materials Project"}, {"formula": "FeP2", "space_group": "Pnnm", "share_of_atoms": 0.188, "formation_energy_eV_per_atom": -0.433, "structure_is_from": "the Materials Project"}], "energy_above_that_mixture_meV_per_atom": 47}, "notes_on_the_results": {"notes": ["The states at the Fermi level are averaged over about 0.1 eV. Its bands overlap so little that this average may be what gives it most of them, so they and the Sommerfeld coefficient are only rough.", "Through its 6 P, Fe shares corners with 2 Fe (Fe–P–Fe 119°) and 4 Co. Through its 6 P, Co shares corners with 4 Fe and 2 Co (Co–P–Co 121°).", "The formation energy is relative to ferromagnetic bcc Fe, ferromagnetic fcc Co (lower in r²SCAN than its usual form) and black P (measured enthalpies usually start from red P or else from white P, which lies higher).", "The relaxed crystal is itself among the listed phases, one from Alexandria.", "The magnetic order is undecided, since the lowest states are too close to rank with confidence.", "It has no gap, as the valence and conduction bands overlap, by at least 0.11 eV.", "Its bands, in r²SCAN, touch or overlap only slightly, and that functional can close a real gap."]}, "run_times": {"relaxation_and_ground_state": ["The learned potential PET-OMat, first guess at the structure, which DFT may not use (16 atoms): 8 s on 4 vCPUs (AMD EPYC).", "r²SCAN single point (16 atoms, 45 k-points, spin-polarised): 13 s on 4 vCPUs (AMD EPYC).", "r²SCAN single point, 21 runs: from 9 s (16 atoms, 180 k-points, light settings) to 87 s (64 atoms, 64 k-points, spin-polarised, light settings) on 16 vCPUs (AMD EPYC), summing to 8.8 min.", "r²SCAN relaxation (16 atoms, 180 k-points, spin-polarised, 6 steps): 22 s on 16 vCPUs (AMD EPYC).", "r²SCAN single point with band energies, 3 runs (32 atoms, 224 k-points, spin-polarised): from 65 s (bands at 30 k-points) to 98 s (bands at 134 k-points) on 16 vCPUs (AMD EPYC), summing to 4.0 min.", "Together these used 3.5 vCPU-hours."]}}